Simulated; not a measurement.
{"material": "TiN(001) on TiO₂(110) (brookite structure)", "family": "metal films on oxides and halides", "design": {"metal": "TiN(001)", "substrate": "brookite-TiO2(110)"}, "interface": "TiN(001) on TiO₂(110) (brookite structure)", "metal_structure": "rock salt", "model": "A clean film on a clean face, at 0 K. It is strained to a common cell with at least six of its atoms to a layer, and never to a smaller one or a multiple of that, even where the two lattices match, so it usually meets the face at many different sites. The work of adhesion is the work to part them, or twice the metal's surface energy if that is less. The contact angle follows from it by the Young–Dupré equation.", "method": "r²SCAN+rVV10 with PAW at 450 eV, in the DFT code. The learned potential PET-MAD searched for the face's reconstruction and the film's placing, and DFT relaxed the lowest that it found, with the ceramic's lower half held and the film's outer layers rigid. There is no dipole correction. Each material's crystal and surface energy, and an insulator's band edges, were calculated once beforehand, and aren't among this design's timed runs.", "check_against_measurements": {"summary": "The work of adhesion was compared with published wetting, mostly read at second hand (Harding 1970, Ogino 1973, Li 1992, Gladkikh 2015, and others). Nearly all is of liquid drops, whose works were divided by 0.78, the median ratio of the liquids' measured tensions to the calculated surface energies. On 46 pairs, changes were 0.73 J/m² off, against 0.84 for predicting none, but changes of substrate alone were no better than predicting none, and Fe, Co and Ni on silica came out about 1 J/m² too low. So the least change is supported only for a change of metal. A single contact angle, fitted to all pairs, does better, at 0.60. Pairs that reacted in the laboratory were left out, though some are allowed here, such as Ti on MgO. The angle was not scored, and the height and the barrier are unchecked. Three pairs that were found later, on Y₂O₃ and BaTiO₃, were missed by 0.4 to 0.6 J/m², and leave those figures nearly as they are. Only 16 of the listed crystals were compared, so the rest are unchecked, as are films of Sb, Bi and compounds.", "properties": {"work of adhesion": {"bar": "missed, with an error in a change of 0.73 J/m² where at most 0.45 was allowed, and 73% of signs right where 80% were needed", "least_change_taken_as_resolved": "0.8 J/m²"}}, "failed": {"a work of adhesion's change between two substrates": "an error in a change of 0.68 J/m², against a bar of 0.45 and 0.60 for predicting no change"}}, "warnings": ["A barrier below about 1 eV may be no barrier at all, since r²SCAN's Fermi level stops near its own conduction edge, which lies up to 0.8 eV below HSE06's.", "There is no Hubbard U, and no spin unless the metal is a magnet, so electrons that pass to the oxide's cations are poorly described.", "The film is perfectly ordered, and none of its elements is let gather at a face. Its contact angle is only formal."], "work_of_adhesion_J_per_m2": 1.38, "work_to_part_J_per_m2": 1.38, "work_to_part_before_sides_relax_J_per_m2": 2.21, "work_to_part_by_PET_MAD_J_per_m2": 0.88, "given_back_as_sides_relax_J_per_m2": {"film": 0.35, "ceramic": 0.48}, "contact_angle_degrees": 103, "metal_surface_energy_J_per_m2": 1.78, "ceramic_surface_energy_mean_of_both_faces_J_per_m2": 1.28, "first_layer_above_highest_ceramic_atom_angstrom": 1.96, "first_layer_to_nearest_ceramic_atom": {"N–Ti": {"least_angstrom": 2.43, "mean_angstrom": 3.21, "film_atoms": 13, "film_atoms_near_the_least": 3, "near_means_within_angstrom": 0.35}, "N–O": {"least_angstrom": 2.58, "mean_angstrom": 2.72, "film_atoms": 13, "film_atoms_near_the_least": 13, "near_means_within_angstrom": 0.35}, "Ti–Ti": {"least_angstrom": 3.0, "mean_angstrom": 3.29, "film_atoms": 13, "film_atoms_near_the_least": 8, "near_means_within_angstrom": 0.35}, "Ti–O": {"least_angstrom": 2.01, "mean_angstrom": 2.44, "film_atoms": 13, "film_atoms_near_the_least": 7, "near_means_within_angstrom": 0.35}}, "in_the_top_angstrom_of_a_cell_of_the_bare_face": "7 O and 2 Ti", "area_angstrom2": 114.3, "film_principal_strains": [0.0106, -0.025], "angle_as_laid_between_film_shortest_in_plane_bond_and_face_shortest_repeat_degrees": 10.9, "k_mesh": [3, 3, 1], "electron_barrier_with_HSE06_edges_eV": 0.35, "ceramic_HSE06_gap_on_its_mesh_eV": 3.87, "barrier_range_over_the_middle_atoms_eV": 1.69, "barrier_definition": "The bulk's HSE06 conduction edge, lined up on the electrostatic potential at the slab's middle atoms, less the slab's r²SCAN+rVV10 Fermi level. The range is the span of those atoms' line-ups. That span is between single sites of a thin, relaxed slab, and isn't the mean's error. In 173 test designs the innermost atoms alone moved the mean by at most about 0.25 eV.", "bulk_HSE06_and_r2SCAN_edges_seconds_on_16_CPUs": 169, "crystals": ["TiO₂ is indexed in Pbca, with a = 5.121 Å, b = 9.170 Å, c = 5.443 Å, as DFT relaxed it. It started from the Crystallography Open Database's entry 9009087, which PET-MAD relaxed first."], "structure_relaxed_by_PET_MAD": {"cell_angstrom": [[-10.503, 0.0, 0.0], [0.0, -10.887, 0.0], [0.0, 0.0, 27.327]], "elements": ["Ti", "Ti", "O", "O", "O", "O", "O", "O", "Ti", "Ti", "O", "O", "O", "O", "Ti", "Ti", "O", "O", "O", "O", "O", "O", "Ti", "Ti", "Ti", "Ti", "O", "O", "O", "O", "O", "O", "Ti", "Ti", "O", "O", "O", "O", "Ti", "Ti", "O", "O", "O", "O", "O", "O", "Ti", "Ti", "Ti", "Ti", "O", "O", "O", "O", "O", "O", "Ti", "Ti", "O", "O", "O", "O", "Ti", "Ti", "O", "O", "O", "O", "O", "O", "Ti", "Ti", "Ti", "Ti", "O", "O", "O", "O", "O", "O", "Ti", "Ti", "O", "O", "O", "O", "Ti", "Ti", "O", "O", "O", "O", "O", "O", "Ti", "Ti", "Ti", "Ti", "Ti", "Ti", "Ti", "Ti", "Ti", "Ti", "Ti", "Ti", "Ti", "Ti", "Ti", "N", "N", "N", "N", "N", "N", "N", "N", "N", "N", "N", "N", "N", "Ti", "Ti", "Ti", "Ti", "Ti", "Ti", "Ti", "Ti", "Ti", "Ti", "Ti", "Ti", "Ti", "N", "N", "N", "N", "N", "N", "N", "N", "N", "N", "N", "N", "N", "Ti", "Ti", "Ti", "Ti", "Ti", "Ti", "Ti", "Ti", "Ti", "Ti", "Ti", "Ti", "Ti", "N", "N", "N", "N", "N", "N", "N", "N", "N", "N", "N", "N", "N", "Ti", "Ti", "Ti", "Ti", "Ti", "Ti", "Ti", "Ti", "Ti", "Ti", "Ti", "Ti", "Ti", "N", "N", "N", "N", "N", "N", "N", "N", "N", "N", "N", "N", "N"], "positions_angstrom": [[-10.172, -2.508, 6.616], [-10.172, -7.952, 6.616], [-6.05, -3.469, 5.5], [-6.05, -8.912, 5.5], [-0.985, -1.722, 5.784], [-0.985, -7.165, 5.784], [-8.752, -1.13, 5.97], [-8.752, -6.573, 5.97], [-4.798, -4.647, 6.253], [-4.798, -10.09, 6.253], [-8.629, -3.579, 6.11], [-8.629, -9.022, 6.11], [-3.241, -0.242, 6.058], [-3.241, -5.685, 6.058], [-7.122, -2.26, 6.277], [-7.122, -7.703, 6.277], [-3.63, -3.197, 6.528], [-3.63, -8.641, 6.528], [-0.433, -4.45, 6.458], [-0.433, -9.893, 6.458], [-6.075, -0.734, 6.454], [-6.075, -6.177, 6.454], [-1.69, -0.36, 6.922], [-1.69, -5.804, 6.922], [-9.16, -5.135, 7.065], [-9.16, -10.578, 7.065], [-5.045, -4.544, 8.089], [-5.045, -9.988, 8.089], [-10.273, -1.01, 7.96], [-10.273, -6.454, 7.96], [-7.306, -2.22, 8.161], [-7.306, -7.663, 8.161], [-3.476, -3.119, 8.275], [-3.476, -8.562, 8.275], [-7.833, -4.935, 8.415], [-7.833, -10.378, 8.415], [-1.94, -2.015, 8.383], [-1.94, -7.458, 8.383], [-6.151, -0.538, 8.569], [-6.151, -5.982, 8.569], [-2.271, -4.778, 8.569], [-2.271, -10.222, 8.569], [-9.879, -3.437, 8.496], [-9.879, -8.88, 8.496], [-4.76, -1.816, 8.73], [-4.76, -7.26, 8.73], [-0.387, -2.206, 9.452], [-0.387, -7.649, 9.452], [-8.133, -3.238, 9.537], [-8.133, -8.681, 9.537], [-3.75, -3.627, 10.257], [-3.8, -9.078, 10.276], [-9.165, -2.037, 10.558], [-9.145, -7.482, 10.61], [-6.224, -0.657, 10.468], [-6.226, -6.089, 10.495], [-2.374, -4.926, 10.394], [-2.379, -10.306, 10.392], [-6.582, -3.446, 10.638], [-6.603, -8.85, 10.706], [-0.736, -0.538, 10.601], [-0.679, -6.002, 10.67], [-5.027, -2.341, 10.704], [-5.066, -7.778, 10.706], [-1.144, -3.287, 10.814], [-1.236, -8.681, 10.867], [-8.703, -4.477, 11.152], [-8.676, -9.972, 11.032], [-3.478, -0.835, 10.959], [-3.506, -6.352, 10.874], [-9.863, -0.378, 11.817], [-9.826, -5.841, 11.947], [-6.794, -5.082, 12.082], [-6.85, -10.679, 12.067], [-2.525, -4.642, 12.431], [-2.562, -10.05, 12.694], [-8.038, -1.081, 12.539], [-7.99, -6.399, 12.665], [-4.889, -2.254, 12.434], [-4.875, -7.696, 12.504], [-1.398, -3.262, 12.638], [-1.413, -8.622, 12.758], [-5.214, -5.094, 13.165], [-5.418, -10.876, 13.282], [-10.338, -1.852, 12.973], [-10.265, -7.422, 13.091], [-3.749, -0.764, 12.802], [-3.779, -6.216, 12.707], [-10.345, -4.351, 13.109], [-10.342, -9.812, 12.874], [-7.423, -3.626, 13.317], [-7.618, -9.387, 13.363], [-2.556, -2.049, 13.46], [-2.278, -7.062, 13.418], [-8.862, -2.958, 12.422], [-8.855, -8.481, 12.384], [-19.961, -1.468, 15.557], [-13.451, -2.348, 15.455], [-11.003, -4.061, 15.572], [-17.551, -3.17, 15.38], [-15.155, -4.817, 15.425], [-12.672, -6.534, 15.442], [-10.227, -8.139, 15.532], [-19.112, -5.689, 15.613], [-16.714, -7.35, 15.601], [-14.296, -9.022, 15.576], [-11.85, 0.172, 15.59], [-18.326, -9.811, 15.428], [-15.946, -0.599, 15.421], [-17.935, -1.055, 15.414], [-11.436, -1.916, 15.544], [-19.548, -3.575, 15.51], [-15.516, -2.736, 15.397], [-13.061, -4.427, 15.37], [-10.644, -6.091, 15.504], [-18.733, -7.734, 15.483], [-17.136, -5.262, 15.515], [-14.711, -6.926, 15.409], [-12.233, -8.659, 15.386], [-9.832, 0.597, 15.487], [-16.304, -9.398, 15.524], [-13.893, -0.22, 15.375], [-9.827, 0.615, 17.597], [-13.904, -0.253, 17.568], [-11.47, -1.922, 17.615], [-17.907, -1.061, 17.568], [-15.505, -2.74, 17.544], [-13.092, -4.425, 17.544], [-10.679, -6.104, 17.613], [-19.527, -3.559, 17.614], [-17.098, -5.217, 17.615], [-14.675, -6.903, 17.579], [-12.257, -8.596, 17.574], [-18.741, -7.789, 17.615], [-16.313, -9.463, 17.615], [-19.938, -1.48, 17.58], [-13.485, -2.332, 17.562], [-11.056, -4.009, 17.593], [-17.517, -3.149, 17.537], [-15.095, -4.828, 17.538], [-12.675, -6.515, 17.561], [-10.248, -8.187, 17.58], [-19.132, -5.674, 17.596], [-16.707, -7.343, 17.588], [-14.284, -9.024, 17.573], [-11.868, 0.185, 17.582], [-18.322, -9.861, 17.562], [-15.904, -0.652, 17.539], [-19.941, -1.484, 19.714], [-13.478, -2.321, 19.714], [-11.054, -3.996, 19.714], [-17.517, -3.159, 19.714], [-15.094, -4.834, 19.714], [-12.67, -6.509, 19.714], [-10.246, -8.184, 19.714], [-19.133, -5.671, 19.714], [-16.71, -7.346, 19.714], [-14.286, -9.021, 19.714], [-11.862, 0.191, 19.714], [-18.325, -9.858, 19.714], [-15.902, -0.646, 19.714], [-17.921, -1.065, 19.714], [-11.458, -1.903, 19.714], [-19.537, -3.578, 19.714], [-15.498, -2.74, 19.714], [-13.074, -4.415, 19.714], [-10.65, -6.09, 19.714], [-18.729, -7.765, 19.714], [-17.114, -5.252, 19.714], [-14.69, -6.927, 19.714], [-12.266, -8.602, 19.714], [-9.842, 0.61, 19.714], [-16.306, -9.44, 19.714], [-13.882, -0.228, 19.714], [-9.842, 0.61, 21.827], [-13.882, -0.228, 21.827], [-11.458, -1.903, 21.827], [-17.921, -1.065, 21.827], [-15.498, -2.74, 21.827], [-13.074, -4.415, 21.827], [-10.65, -6.09, 21.827], [-19.537, -3.578, 21.827], [-17.114, -5.252, 21.827], [-14.69, -6.927, 21.827], [-12.266, -8.602, 21.827], [-18.729, -7.765, 21.827], [-16.306, -9.44, 21.827], [-19.941, -1.484, 21.827], [-13.478, -2.321, 21.827], [-11.054, -3.996, 21.827], [-17.517, -3.159, 21.827], [-15.094, -4.834, 21.827], [-12.67, -6.509, 21.827], [-10.246, -8.184, 21.827], [-19.133, -5.671, 21.827], [-16.71, -7.346, 21.827], [-14.286, -9.021, 21.827], [-11.862, 0.191, 21.827], [-18.325, -9.858, 21.827], [-15.902, -0.646, 21.827]]}, "structure_relaxed_by_DFT": {"cell_angstrom": [[-10.503, 0.0, 0.0], [0.0, -10.887, 0.0], [0.0, 0.0, 27.327]], "elements": ["Ti", "Ti", "O", "O", "O", "O", "O", "O", "Ti", "Ti", "O", "O", "O", "O", "Ti", "Ti", "O", "O", "O", "O", "O", "O", "Ti", "Ti", "Ti", "Ti", "O", "O", "O", "O", "O", "O", "Ti", "Ti", "O", "O", "O", "O", "Ti", "Ti", "O", "O", "O", "O", "O", "O", "Ti", "Ti", "Ti", "Ti", "O", "O", "O", "O", "O", "O", "Ti", "Ti", "O", "O", "O", "O", "Ti", "Ti", "O", "O", "O", "O", "O", "O", "Ti", "Ti", "Ti", "Ti", "O", "O", "O", "O", "O", "O", "Ti", "Ti", "O", "O", "O", "O", "Ti", "Ti", "O", "O", "O", "O", "O", "O", "Ti", "Ti", "Ti", "Ti", "Ti", "Ti", "Ti", "Ti", "Ti", "Ti", "Ti", "Ti", "Ti", "Ti", "Ti", "N", "N", "N", "N", "N", "N", "N", "N", "N", "N", "N", "N", "N", "Ti", "Ti", "Ti", "Ti", "Ti", "Ti", "Ti", "Ti", "Ti", "Ti", "Ti", "Ti", "Ti", "N", "N", "N", "N", "N", "N", "N", "N", "N", "N", "N", "N", "N", "Ti", "Ti", "Ti", "Ti", "Ti", "Ti", "Ti", "Ti", "Ti", "Ti", "Ti", "Ti", "Ti", "N", "N", "N", "N", "N", "N", "N", "N", "N", "N", "N", "N", "N", "Ti", "Ti", "Ti", "Ti", "Ti", "Ti", "Ti", "Ti", "Ti", "Ti", "Ti", "Ti", "Ti", "N", "N", "N", "N", "N", "N", "N", "N", "N", "N", "N", "N", "N"], "positions_angstrom": [[-10.172, -2.508, 6.616], [-10.172, -7.952, 6.616], [-6.05, -3.469, 5.5], [-6.05, -8.912, 5.5], [-0.985, -1.722, 5.784], [-0.985, -7.165, 5.784], [-8.752, -1.13, 5.97], [-8.752, -6.573, 5.97], [-4.798, -4.647, 6.253], [-4.798, -10.09, 6.253], [-8.629, -3.579, 6.11], [-8.629, -9.022, 6.11], [-3.241, -0.242, 6.058], [-3.241, -5.685, 6.058], [-7.122, -2.26, 6.277], [-7.122, -7.703, 6.277], [-3.63, -3.197, 6.528], [-3.63, -8.641, 6.528], [-0.433, -4.45, 6.458], [-0.433, -9.893, 6.458], [-6.075, -0.734, 6.454], [-6.075, -6.177, 6.454], [-1.69, -0.36, 6.922], [-1.69, -5.804, 6.922], [-9.16, -5.135, 7.065], [-9.16, -10.578, 7.065], [-5.045, -4.544, 8.089], [-5.045, -9.988, 8.089], [-10.273, -1.01, 7.96], [-10.273, -6.454, 7.96], [-7.306, -2.22, 8.161], [-7.306, -7.663, 8.161], [-3.476, -3.119, 8.275], [-3.476, -8.562, 8.275], [-7.833, -4.935, 8.415], [-7.833, -10.378, 8.415], [-1.94, -2.015, 8.383], [-1.94, -7.458, 8.383], [-6.151, -0.538, 8.569], [-6.151, -5.982, 8.569], [-2.271, -4.778, 8.569], [-2.271, -10.222, 8.569], [-9.879, -3.437, 8.496], [-9.879, -8.88, 8.496], [-4.76, -1.816, 8.73], [-4.76, -7.26, 8.73], [-0.387, -2.206, 9.452], [-0.387, -7.649, 9.452], [-8.133, -3.238, 9.537], [-8.133, -8.681, 9.537], [-3.716, -3.603, 10.24], [-3.776, -9.045, 10.27], [-9.18, -2.008, 10.533], [-9.122, -7.414, 10.607], [-6.234, -0.663, 10.436], [-6.259, -6.098, 10.486], [-2.346, -4.957, 10.398], [-2.371, -10.294, 10.411], [-6.549, -3.427, 10.597], [-6.572, -8.881, 10.676], [-0.779, -0.566, 10.605], [-0.712, -6.01, 10.674], [-4.994, -2.338, 10.7], [-5.067, -7.775, 10.71], [-1.1, -3.316, 10.778], [-1.191, -8.678, 10.86], [-8.695, -4.457, 11.127], [-8.718, -10.005, 10.93], [-3.512, -0.81, 10.919], [-3.545, -6.328, 10.844], [-9.849, -0.405, 11.773], [-9.766, -5.9, 11.932], [-6.793, -5.022, 12.034], [-6.848, -10.643, 11.992], [-2.557, -4.602, 12.403], [-2.587, -10.036, 12.63], [-8.037, -1.045, 12.502], [-7.996, -6.193, 12.836], [-4.868, -2.254, 12.439], [-4.896, -7.677, 12.516], [-1.382, -3.256, 12.608], [-1.435, -8.6, 12.81], [-5.214, -5.043, 13.151], [-5.43, -10.834, 13.192], [-10.299, -1.844, 13.027], [-10.269, -7.461, 13.139], [-3.75, -0.732, 12.768], [-3.795, -6.17, 12.676], [-10.349, -4.354, 13.093], [-10.387, -9.862, 12.841], [-7.337, -3.518, 13.234], [-7.627, -9.346, 13.259], [-2.507, -1.993, 13.361], [-2.255, -6.984, 13.309], [-8.856, -2.937, 12.379], [-8.969, -8.578, 12.289], [-19.97, -1.471, 15.311], [-13.46, -2.348, 15.29], [-10.996, -4.063, 15.355], [-17.556, -3.129, 15.195], [-15.163, -4.798, 15.234], [-12.688, -6.483, 15.283], [-10.234, -8.107, 15.304], [-19.094, -5.683, 15.367], [-16.714, -7.344, 15.405], [-14.304, -9.004, 15.388], [-11.854, 0.174, 15.403], [-18.346, -9.794, 15.274], [-15.955, -0.585, 15.272], [-17.943, -1.04, 15.293], [-11.45, -1.895, 15.44], [-19.542, -3.564, 15.37], [-15.518, -2.72, 15.311], [-13.072, -4.411, 15.25], [-10.648, -6.08, 15.389], [-18.726, -7.73, 15.363], [-17.143, -5.245, 15.395], [-14.715, -6.91, 15.28], [-12.248, -8.651, 15.214], [-9.835, 0.607, 15.364], [-16.31, -9.382, 15.399], [-13.902, -0.206, 15.234], [-9.837, 0.622, 17.428], [-13.904, -0.235, 17.383], [-11.464, -1.909, 17.447], [-17.92, -1.052, 17.406], [-15.514, -2.725, 17.406], [-13.093, -4.404, 17.377], [-10.67, -6.081, 17.45], [-19.53, -3.55, 17.434], [-17.11, -5.207, 17.444], [-14.683, -6.895, 17.409], [-12.26, -8.585, 17.384], [-18.746, -7.757, 17.442], [-16.316, -9.437, 17.451], [-19.945, -1.469, 17.4], [-13.489, -2.316, 17.405], [-11.058, -3.992, 17.425], [-17.523, -3.135, 17.389], [-15.101, -4.813, 17.39], [-12.678, -6.496, 17.404], [-10.253, -8.169, 17.41], [-19.136, -5.658, 17.41], [-16.713, -7.326, 17.415], [-14.289, -9.009, 17.404], [-11.871, 0.2, 17.411], [-18.33, -9.846, 17.406], [-15.912, -0.631, 17.393], [-19.948, -1.471, 19.554], [-13.485, -2.308, 19.554], [-11.061, -3.983, 19.554], [-17.524, -3.146, 19.554], [-15.101, -4.821, 19.554], [-12.677, -6.496, 19.554], [-10.253, -8.17, 19.554], [-19.14, -5.658, 19.554], [-16.716, -7.333, 19.554], [-14.293, -9.008, 19.554], [-11.869, 0.204, 19.554], [-18.332, -9.845, 19.554], [-15.908, -0.633, 19.554], [-17.928, -1.052, 19.554], [-11.465, -1.89, 19.554], [-19.544, -3.564, 19.554], [-15.505, -2.727, 19.554], [-13.081, -4.402, 19.554], [-10.657, -6.077, 19.554], [-18.736, -7.752, 19.554], [-17.12, -5.239, 19.554], [-14.697, -6.914, 19.554], [-12.273, -8.589, 19.554], [-9.849, 0.623, 19.554], [-16.312, -9.427, 19.554], [-13.889, -0.215, 19.554], [-9.849, 0.623, 21.666], [-13.889, -0.215, 21.666], [-11.465, -1.89, 21.666], [-17.928, -1.052, 21.666], [-15.505, -2.727, 21.666], [-13.081, -4.402, 21.666], [-10.657, -6.077, 21.666], [-19.544, -3.564, 21.666], [-17.12, -5.239, 21.666], [-14.697, -6.914, 21.666], [-12.273, -8.589, 21.666], [-18.736, -7.752, 21.666], [-16.312, -9.427, 21.666], [-19.948, -1.471, 21.666], [-13.485, -2.308, 21.666], [-11.061, -3.983, 21.666], [-17.524, -3.146, 21.666], [-15.101, -4.821, 21.666], [-12.677, -6.496, 21.666], [-10.253, -8.17, 21.666], [-19.14, -5.658, 21.666], [-16.716, -7.333, 21.666], [-14.293, -9.008, 21.666], [-11.869, 0.204, 21.666], [-18.332, -9.845, 21.666], [-15.908, -0.633, 21.666]]}, "run_times": ["search of a film's placings with PET-MAD (200 atoms): 236 s on 16 vCPUs (AMD EPYC).", "r²SCAN+rVV10 relaxation of a slab, 5 runs (96 to 200 atoms): 59 to 893 s each on 16 vCPUs (AMD EPYC).", "r²SCAN+rVV10 levels of a slab (200 atoms): 200 s on 16 vCPUs (Intel Xeon)."]}